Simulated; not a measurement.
{"series": "Loss of dmap from M(dmap)2 as a radical, in the gas", "what_changes": "the central atom, M", "about": "These values are gathered from the members' own records, and the series may have further members that aren't given here. A pair of members is compared in the methods that have both. The methods disagree on it if two put it in opposite orders, each by more than any stated margin, and it's otherwise too close to tell if one is within that margin. Signs are counted likewise. A percentage is null where the mean size is within the margin. Agreement between methods doesn't show that they're right.", "quantities": [{"quantity": "the reaction's enthalpy at 298 K, in kJ/mol", "methods_and_checks": [{"for": ["Mg(dmap)2", "Ca(dmap)2", "Sr(dmap)2", "Ba(dmap)2", "Zn(dmap)2", "Ge(dmap)2", "Sn(dmap)2"], "about": "Single points, in Gaussian bases, on PBE0-D3(BJ) structures, with shared vibrational and spin–orbit terms. CCSD(T) is in a triple-zeta basis, with MP2's correction to quadruple zeta. A member may never have been made. The check that follows covers only the members that are marked as within it. On 36 measured main-group bond enthalpies (nearly all to H, halogens or alkyls, and none of them to Ga or In), ωB97M-V is off by a mean of 10 kJ/mol (3.1%), and passes the marks that were set beforehand."}, {"for": ["Fe(dmap)2", "Co(dmap)2", "Ni(dmap)2", "Pd(dmap)2", "Pt(dmap)2", "Cu(dmap)2"], "about": "Single points, in Gaussian bases, on PBE0-D3(BJ) structures, with shared vibrational and spin–orbit terms. CCSD(T) is in a triple-zeta basis, with MP2's correction to quadruple zeta. A member may never have been made. The check that follows covers only the members that are marked as within it. On 30 measured transition metals' bond enthalpies (nearly all to F, Cl or methyl, and none of them to Zr or Hf), ωB97M-V is off by a mean of 18 kJ/mol (4.8%), and passes the marks that were set beforehand."}], "members": [{"member": "Mg(dmap)2", "ωB97M-V": 499.8, "PBE0-D3(BJ)": 459.3, "r²SCAN-D4": 445.5, "ωB97M(2)": 487.0, "CCSD(T)": 508.9}, {"member": "Ca(dmap)2", "ωB97M-V": 466.9, "PBE0-D3(BJ)": 430.2, "r²SCAN-D4": 416.3, "ωB97M(2)": 455.6, "CCSD(T)": 477.2}, {"member": "Sr(dmap)2", "ωB97M-V": 441.9, "PBE0-D3(BJ)": 404.9, "r²SCAN-D4": 393.7, "ωB97M(2)": 431.5, "CCSD(T)": 452.9}, {"member": "Ba(dmap)2", "ωB97M-V": 442.8, "PBE0-D3(BJ)": 406.1, "r²SCAN-D4": 394.1, "ωB97M(2)": 431.5, "CCSD(T)": 441.6}, {"member": "Fe(dmap)2", "note": "Without the double hybrid the functionals' values of the reaction energy still span 48 kJ/mol, and no CCSD(T) decides between them. The methods disagree on the spin of Fe(dmap)2: the triplet is lower in ωB97M(2). Every value is for the quintet.", "ωB97M-V": 474.1, "PBE0-D3(BJ)": 434.1, "r²SCAN-D4": 426.4, "ωB97M(2)": 467.5}, {"member": "Co(dmap)2", "note": "The reaction energy by ωB97M(2) lies 40 kJ/mol outside the range of ωB97M-V, PBE0-D3(BJ) and r²SCAN-D4. Either side may be wrong, as where one determinant describes a species badly.", "ωB97M-V": 477.0, "PBE0-D3(BJ)": 446.8, "r²SCAN-D4": 466.5, "ωB97M(2)": 516.7}, {"member": "Ni(dmap)2", "note": "ωB97M-V's reaction energy is 49 kJ/mol below CCSD(T)'s 503 (both electronic), so the main value is unsure. In ωB97M-V the triplet of Ni(dmap)2 is only 16 kJ/mol higher, which is too little to be sure of its spin. The DFT code warned of Ni(dmap) in CCSD(T) (large singles), so that method's value is less sure.", "ωB97M-V": 438.6, "PBE0-D3(BJ)": 412.3, "r²SCAN-D4": 432.1, "ωB97M(2)": 473.1, "CCSD(T)": 487.8}, {"member": "Pd(dmap)2", "note": "ωB97M-V's reaction energy is 53 kJ/mol below CCSD(T)'s 462 (both electronic), so the main value is unsure. Its own record has more doubts.", "ωB97M-V": 394.8, "PBE0-D3(BJ)": 379.1, "r²SCAN-D4": 393.3, "ωB97M(2)": 436.4, "CCSD(T)": 447.6}, {"member": "Pt(dmap)2", "note": "ωB97M-V's reaction energy is 35 kJ/mol below CCSD(T)'s 570 (both electronic), so the main value is unsure. Its own record has more doubts.", "ωB97M-V": 516.4, "PBE0-D3(BJ)": 494.3, "r²SCAN-D4": 487.6, "ωB97M(2)": 552.0, "CCSD(T)": 551.7}, {"member": "Cu(dmap)2", "ωB97M-V": 357.7, "PBE0-D3(BJ)": 349.0, "r²SCAN-D4": 362.9, "ωB97M(2)": 349.1}, {"member": "Zn(dmap)2", "note": "ωB97M-V's reaction energy is 31 kJ/mol below CCSD(T)'s 459 (both electronic), so the main value is unsure.", "ωB97M-V": 417.7, "PBE0-D3(BJ)": 387.5, "r²SCAN-D4": 374.6, "ωB97M(2)": 425.0, "CCSD(T)": 448.6}, {"member": "Ge(dmap)2", "ωB97M-V": 404.8, "PBE0-D3(BJ)": 372.8, "r²SCAN-D4": 361.5, "ωB97M(2)": 411.3, "CCSD(T)": 412.9}, {"member": "Sn(dmap)2", "ωB97M-V": 399.4, "PBE0-D3(BJ)": 365.5, "r²SCAN-D4": 356.8, "ωB97M(2)": 406.5, "CCSD(T)": 410.8}], "agreement": {"margin": 4.0, "all methods": {"on_each_member's_sign": {"agree": 13, "disagree": 0}, "on_each_pair's_order": {"agree": 61, "disagree": 11, "too_close_to_tell": 6}}, "PBE0-D3(BJ) against ωB97M-V": {"on_each_member's_sign": {"agree": 13, "disagree": 0}, "on_each_pair's_order": {"agree": 71, "disagree": 3, "too_close_to_tell": 4}, "mean_difference": -30.0, "mean_absolute_difference_as_percent_of_the_mean_size": 6.8, "mean_absolute_difference_in_changes_between_members_as_percent_of_their_mean_size": 20.0}, "r²SCAN-D4 against ωB97M-V": {"on_each_member's_sign": {"agree": 13, "disagree": 0}, "on_each_pair's_order": {"agree": 64, "disagree": 8, "too_close_to_tell": 6}, "mean_difference": -32.4, "mean_absolute_difference_as_percent_of_the_mean_size": 7.5, "mean_absolute_difference_in_changes_between_members_as_percent_of_their_mean_size": 44.0}, "ωB97M(2) against ωB97M-V": {"on_each_member's_sign": {"agree": 13, "disagree": 0}, "on_each_pair's_order": {"agree": 66, "disagree": 9, "too_close_to_tell": 3}, "mean_difference": 8.56, "mean_absolute_difference_as_percent_of_the_mean_size": 4.1, "mean_absolute_difference_in_changes_between_members_as_percent_of_their_mean_size": 45.2}, "CCSD(T) against ωB97M-V": {"on_each_member's_sign": {"agree": 10, "disagree": 0}, "on_each_pair's_order": {"agree": 35, "disagree": 6, "too_close_to_tell": 4}, "mean_difference": 21.7, "mean_absolute_difference_as_percent_of_the_mean_size": 5.0, "mean_absolute_difference_in_changes_between_members_as_percent_of_their_mean_size": 44.2}}}]}